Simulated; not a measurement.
{"formula": "ScRh2B2", "space_group": "I4/mmm", "property": "orbital make-up of the electronic states", "method": {"name": "r²SCAN, with Löwdin's projections of the states", "program": "our DFT code", "known_error": "In our tests on 61 crystals, our DFT code and VASP agreed within 0.05 eV on a centre and 1 point on a share nine times in ten, but another choice of orbitals often changes a share by 10 to 60% of itself, and typically moves a centre by 0.1 eV, or by 0.3 for an early metal's d and 0.7 for a metal's p."}, "notes": ["Our DFT code projects the states on free atoms' orbitals, made orthogonal by Löwdin's method, and our own script averages over energy, so counts and shares are approximate.", "A shell's centre is the mean energy of the middle 80% of its filled states, over all its element's atoms, and its marks are the means around their 10% and 90% points. Its count includes its share of the bonds, so a formally empty shell has one too.", "Energies are from the Fermi level, and states are counted down to −12 eV, or −17 for Sc 3d and B 2p. A shell may have gaps between its marks, so its centre is a mean and needn't be a level. Weight in a distant band can pull a mark far out, and the centre too.", "Densities of states are of both spins, and are converged to about 5%, except beside narrow peaks and in dips. Those at the Fermi level are averaged over about 0.1 eV, so beside a steep edge they take in its tail.", "The rest of the states lies in shells that aren't named, such as most elements' outer s, or in no orbital, as between the atoms. Most metals' empty p shells aren't projected on, so their neighbours' counts and shares take in part of that weight.", "The d shell of Sc is wide enough to take in part of the neighbours' states, so its weight in the filled states and at the Fermi level can be too high."], "values": {"filled_shells": {"Sc 3d": {"electrons_per_atom": 1.7, "centre_eV": -2.81, "lower_mark_eV": -7.0, "upper_mark_eV": -0.2}, "Rh 4d": {"electrons_per_atom": 8.2, "centre_eV": -3.44, "lower_mark_eV": -6.1, "upper_mark_eV": -1.4}, "B 2p": {"electrons_per_atom": 2.5, "centre_eV": -4.01, "lower_mark_eV": -6.9, "upper_mark_eV": -1.0}}, "states_at_the_fermi_level_per_eV_per_atom": 0.36, "mean_states_per_eV_per_atom_in_ranges_from_the_fermi_level": {"−1.5 to 0 eV": 0.45, "−0.3 to 0 eV": 0.43, "0 to 0.3 eV": 0.33, "0 to 1.5 eV": 0.4}, "shares_at_the_fermi_level_percent": {"Sc 3d": 33, "Rh 4d": 28, "B 2p": 26, "the rest": 13}, "states_at_the_fermi_level_per_eV_per_atom_of_its_element": {"Sc 3d": 0.6, "Rh 4d": 0.25, "B 2p": 0.23}}, "structure": {"cell": {"a": 3.772, "c": 8.394}, "sites": [["Sc", "2a", 0, 0, 0], ["Rh", "4d", 0, 0.5, 0.25], ["B", "4e", 0, 0, 0.3872]], "relaxed_in": "r²SCAN", "starting_structure": "a calculated one from the Open Quantum Materials Database"}, "ground_state": {"method": "r²SCAN", "program": "our DFT code", "energy_above_hull_meV_per_atom": 39, "magnetic_order": "none"}, "notes_on_the_results": {"notes": ["Within 1.5 eV of the Fermi level the density of states, per eV and atom and averaged over about 0.1 eV, is highest (0.99) at the lower end of that range. Within 1.5 eV of the Fermi level it is lowest (0.28) at +0.60 eV."]}, "run_times": {"this_property": ["Our DFT code, r²SCAN single point with density of states (5 atoms, 10×10×10 k-mesh, 19×19×19 k-mesh for the density of states): 27 s on 4 vCPUs (AMD EPYC)."]}}